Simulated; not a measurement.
{"formula": "CaHfRh4Si4", "space_group": "P4/mmm", "property": "optical response and colour of a metal", "method": {"name": "r²SCAN", "program": "dft", "known_error": "In our tests on 21 metals, its reflectance near 633 nm missed the measured one by 4 percentage points in the median, but by 19 to 28 in copper, TiN and AuAl₂, and in an earlier test by 38 in VN."}, "notes": ["The spectrum is that of independent particles, without local fields or spin–orbit coupling. The free electrons' damping isn't calculated, but taken as 0.1 eV. The transitions between bands are smeared by 0.1 eV, and their lifetimes, which would smooth peaks and dips, are left out.", "A reflectance is a flat surface's at normal incidence, and the colour is that of its mirror reflection in daylight. They and ε are means over polarisations. The film is free-standing and has that mean ε, and the sunlight is AM1.5G. The sphere is far smaller than the wavelength, and a value for a range is a mean over photon energy.", "The lowest plasmon is taken as the first energy at which ε₁ rises through zero with an ε₂ under 2, or under 5 if that zero is sharp. The strongest peak of energy loss can lie far higher. Over 8 eV ε₁ often grazes zero, so the plasmon can be many eV wide, and another zero could have counted. Its energy hasn't been tested against measurement."], "values": {"unscreened_plasma_energy_of_free_electrons_eV": 3.19, "least_unscreened_plasma_energy_over_polarisations_eV": 2.98, "polarisation_of_plasmon_and_onset": "none, as they are those of the mean ε", "lowest_plasmon_eV": 19.61, "interband_onset_eV": null, "reflectance_percent": {"450 nm": 43, "550 nm": 55, "633 nm": 54, "650 nm": 54}, "permittivity_at_633_nm": {"ε1": -0.03, "ε2": 17}, "interband_ε2": {"0.5 eV": 68, "0.75 eV": 62, "1 eV": 32, "1.25 eV": 28, "1.5 eV": 22, "2 eV": 17, "3 eV": 12, "5 eV": 7.5}, "plasmonic_quality_−ε1/ε2_at_633_nm": 0.0, "colour_CIELAB": {"L*": 78, "a*": -3, "b*": 11, "C*": 11}, "sunlight_absorbed_by_an_opaque_piece_percent": 43, "daylight_through_a_10_nm_film_percent": 28, "width_of_hyperbolic_range_eV": 0.0, "absorption_of_a_small_sphere_in_water_um2_per_um3": {"400 to 700 nm": 19, "700 to 1350 nm": 5.2}, "mean_interband_ε2_from_800_to_2500_nm": 40}, "structure": {"cell": {"a": 3.986, "c": 9.913}, "sites": [["Ca", "1a", 0, 0, 0], ["Hf", "1d", 0.5, 0.5, 0.5], ["Rh", "4i", 0, 0.5, 0.2569], ["Si", "2g", 0, 0, 0.3837], ["Si", "2h", 0.5, 0.5, 0.1268]], "relaxed_in": "r²SCAN", "starting_structure": "a calculated one, made by putting other elements into a structure from the Materials Project or the Crystallography Open Database and relaxing it with the learned potential PET-OMat"}, "ground_state": {"method": "r²SCAN", "program": "dft", "energy_above_hull_meV_per_atom": 25, "magnetic_order": "none"}, "notes_on_the_results": {"notes": ["The free electrons' plasma energy is 3.19 eV (3.3 across c and 3.0 along c). The mean ε₁ first rises through zero at 1.98 eV, but with an ε₂ of 17 that is too damped to count as a plasmon. The lowest zero that is sharp, or has little loss, is the plasmon at 19.61 eV.", "The mean ε₂ of the transitions between bands is already over 1 at 0.3 eV, the lowest energy that is looked at, so no onset is given. A clear window, in which it stays under 1 just above the plasmon, is looked for only where the plasmon lies under 5 eV.", "At 633 nm, by axis, ε is 4.0 + 19i across c and −8.0 + 14i along c. Depending on the polarisation, it reflects 50% across c and 62% along c, a contrast of 12 points.", "Between 0.5 and 5 eV, a small sphere of it in water absorbs with its most prominent peak at 2.60 eV, where its cross-section for each volume is 28 μm² per μm³ and ε is −2.4 + 5.5i for the polarisation that absorbs most. By 5 eV that cross-section has risen further, to 55. The sphere's plasmon needs ε₁ near −3.5 and a small ε₂.", "From 0.88 eV to 2.78 eV, ε₁ is negative for one polarisation and positive for another, and that is the widest of several such stretches. But to count as hyperbolic it has to be larger in size than ε₂ in both, and no such range is 0.05 eV wide. Within that stretch it comes nearest at 2.00 eV, where ε is 4.2 + 19i across c and −8.2 + 14i along c."]}, "run_times": {"this_property": ["r²SCAN single point with independent-particle optics (10 atoms, 384 k-points, 192-point k-mesh for the optics, 139 bands, k·p interpolation between the k-points): 74 s on 4 vCPUs (AMD EPYC)."]}}